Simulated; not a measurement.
{"material": "Sn(100) on N-ended Ta₂N(0001) (ε-Fe₂N structure)", "family": "metal films on conducting carbides and nitrides", "design": {"metal": "Sn(100)", "substrate": "Ta2N(0001):N"}, "interface": "Sn(100) on N-ended Ta₂N(0001) (ε-Fe₂N structure)", "metal_structure": "β-tin", "model": "A clean film on a clean face, at 0 K. It is strained to a common cell with at least six of its atoms to a layer, and never to a smaller one or a multiple of that, even where the two lattices match, so it usually meets the face at many different sites. The work of adhesion is the work to part them, or twice the metal's surface energy if that is less. The contact angle follows from it by the Young–Dupré equation.", "method": "r²SCAN+rVV10 with PAW at 450 eV, in the DFT code. The learned potential PET-MAD searched for the face's reconstruction and the film's placing, and DFT relaxed the lowest that it found, with the ceramic's lower half held and the film's outer layers rigid. There is no dipole correction. Each material's crystal and surface energy, and an insulator's band edges, were calculated once beforehand, and aren't among this design's timed runs.", "check_against_measurements": {"summary": "The work of adhesion was compared with published wetting, mostly read at second hand (Samsonov 1980, Xiao 1996, Nicholas 1998, Frage 2002, and others). Nearly all is of liquid drops, whose works were divided by 0.78, the median ratio of the liquids' measured tensions to the calculated surface energies. Only six pairs on these crystals were scored, too few for a verdict. Changes between Ag, Cu, Co and Ni on TiN were 0.89 J/m² off, against 1.68 for predicting none. The one change of substrate was 2.7 J/m² off, against a single doubtful angle for Co on ZrN, so the least change is supported only for a change of metal. On TiN and TiC, Ag, Cu, Co and Sn came out 0.5 to 1.2 J/m² too high. Pairs that reacted in the laboratory or were disputed were left out, though some are allowed here, such as Co on TiC. The angle was not scored, and the height is unchecked. Those six are all on the rock salt structure. Two that were found later, Cu on Mo₂C and Ag on Ti₂SnC, were missed by 0.1 and 0.2 J/m². The second was calculated to wet fully, so its value is just twice silver's surface energy. The other structures are unchecked, as are films of Sb, Bi and compounds.", "properties": {"work of adhesion": {"bar": "missed, with an error in a change of 1.30 J/m² where at most 0.45 was allowed, on 4 independent changes where 8 were needed", "least_change_taken_as_resolved": "1.5 J/m²"}}}, "known_limit": "The work to part is the strained film's, while the metal's surface energy is the unstrained one. The contact angle, the cap on the work of adhesion and any interface energy therefore mix the two, and may be biased where the strain changes the film's area by over 5%, as it does in this cell. The size of that bias wasn't calculated.", "warnings": ["This face's ending names its highest atoms, or an ionic crystal's highest cation, which needn't make up its whole outer plane.", "To fit the cell, the film is strained by over 7% in one direction, far more than a thick film would hold. The work to part is that strained film's, while the metal's surface energy, which sets the contact angle and caps the work of adhesion, is the unstrained one."], "caution": "Some of these results are doubtful; see the notes after them.", "work_of_adhesion_J_per_m2": 0.93, "work_to_part_J_per_m2": 0.93, "work_to_part_before_sides_relax_J_per_m2": 1.39, "work_to_part_by_PET_MAD_J_per_m2": 0.82, "given_back_as_sides_relax_J_per_m2": {"film": 0.33, "ceramic": 0.13}, "contact_angle_degrees": 56, "metal_surface_energy_J_per_m2": 0.59, "ceramic_surface_energy_mean_of_both_faces_J_per_m2": 3.24, "first_layer_above_highest_ceramic_atom_angstrom": 2.03, "first_layer_to_nearest_ceramic_atom": {"Sn–Ta": {"least_angstrom": 3.19, "mean_angstrom": 3.48, "film_atoms": 12, "film_atoms_near_the_least": 6, "near_means_within_angstrom": 0.35}, "Sn–N": {"least_angstrom": 2.23, "mean_angstrom": 2.75, "film_atoms": 12, "film_atoms_near_the_least": 7, "near_means_within_angstrom": 0.35}}, "in_the_top_angstrom_of_a_cell_of_the_bare_face": "2 N and 3 Ta", "area_angstrom2": 120.7, "film_principal_strains": [0.0861, 0.0003], "angle_as_laid_between_film_shortest_in_plane_bond_and_face_shortest_repeat_degrees": 0.0, "k_mesh": [3, 2, 1], "crystals": ["Ta₂N is indexed in P-31m, with a = 5.279 Å, c = 4.921 Å, as DFT relaxed it. It started from the Materials Project's entry mp-1079438, which PET-MAD relaxed first."], "structure_relaxed_by_PET_MAD": {"cell_angstrom": [[-0.0, 9.143, 0.0], [-13.197, -4.572, 0.0], [0.0, 0.0, 30.234]], "elements": ["Ta", "Ta", "Ta", "Ta", "Ta", "Ta", "Ta", "Ta", "Ta", "Ta", "Ta", "Ta", "Ta", "Ta", "Ta", "N", "N", "N", "N", "N", "Ta", "Ta", "Ta", "Ta", "Ta", "Ta", "Ta", "Ta", "Ta", "Ta", "Ta", "Ta", "Ta", "Ta", "Ta", "N", "N", "N", "N", "N", "N", "N", "N", "N", "N", "Ta", "Ta", "Ta", "Ta", "Ta", "Ta", "Ta", "Ta", "Ta", "Ta", "Ta", "Ta", "Ta", "Ta", "Ta", "N", "N", "N", "N", "N", "Ta", "Ta", "Ta", "Ta", "Ta", "Ta", "Ta", "Ta", "Ta", "Ta", "Ta", "Ta", "Ta", "Ta", "Ta", "N", "N", "N", "N", "N", "N", "N", "N", "N", "N", "Sn", "Sn", "Sn", "Sn", "Sn", "Sn", "Sn", "Sn", "Sn", "Sn", "Sn", "Sn", "Sn", "Sn", "Sn", "Sn", "Sn", "Sn", "Sn", "Sn", "Sn", "Sn", "Sn", "Sn", "Sn", "Sn", "Sn", "Sn", "Sn", "Sn", "Sn", "Sn", "Sn", "Sn", "Sn", "Sn", "Sn", "Sn", "Sn", "Sn", "Sn", "Sn", "Sn", "Sn", "Sn", "Sn", "Sn", "Sn"], "positions_angstrom": [[-8.836, 2.978, 5.5], [-3.557, 2.978, 5.5], [-6.196, -1.594, 5.5], [-11.475, -1.594, 5.5], [-0.917, 7.549, 5.5], [-6.198, 1.595, 5.501], [-0.918, 1.595, 5.501], [-3.558, 6.167, 5.501], [-8.837, -2.977, 5.501], [-11.476, 1.595, 5.501], [-8.715, -0.001, 5.504], [-3.436, -0.001, 5.504], [-6.075, 4.571, 5.504], [-11.354, 4.571, 5.504], [-0.796, 4.571, 5.504], [-5.278, 0.0, 6.625], [-13.197, -4.572, 6.625], [-2.639, 4.572, 6.625], [-7.918, 4.572, 6.625], [-10.557, 0.0, 6.625], [-9.684, 1.514, 7.87], [-4.405, 1.514, 7.87], [-7.045, 6.085, 7.87], [-12.324, -3.058, 7.87], [-1.766, 6.085, 7.87], [-7.045, 3.058, 7.87], [-1.766, 3.058, 7.87], [-4.405, -1.513, 7.87], [-9.684, -1.513, 7.87], [-12.324, 3.058, 7.87], [-7.027, -0.0, 7.868], [-1.748, -0.0, 7.868], [-4.387, 4.572, 7.868], [-9.666, 4.572, 7.868], [-12.306, -0.0, 7.868], [-7.918, 1.524, 9.115], [-2.64, 1.524, 9.115], [-5.279, 6.096, 9.115], [-10.558, -3.048, 9.115], [-0.0, 6.096, 9.115], [-10.558, 3.048, 9.115], [-5.279, 3.048, 9.115], [-7.918, -1.524, 9.115], [0.0, 3.048, 9.115], [-2.64, 7.62, 9.115], [-8.805, 3.034, 10.375], [-3.525, 3.04, 10.373], [-6.162, -1.532, 10.371], [-11.441, -1.528, 10.375], [-0.884, 7.605, 10.378], [-6.158, 1.522, 10.366], [-0.882, 1.526, 10.373], [-3.526, 6.103, 10.381], [-8.804, 6.1, 10.371], [-11.446, 1.532, 10.381], [-8.79, -0.004, 10.378], [-3.504, -0.002, 10.381], [-6.156, 4.57, 10.366], [-11.43, 4.572, 10.38], [-0.872, 4.569, 10.375], [-5.275, -0.003, 11.556], [-13.193, -4.571, 11.559], [-2.642, 4.568, 11.556], [-7.922, 4.573, 11.552], [-10.56, -0.002, 11.562], [-9.685, 1.538, 12.791], [-4.397, 1.537, 12.798], [-7.043, 6.11, 12.799], [-12.319, -3.028, 12.812], [-1.755, 6.096, 12.798], [-7.032, 3.036, 12.787], [-1.751, 3.03, 12.796], [-4.393, 7.6, 12.794], [-9.668, -1.538, 12.81], [-12.325, 3.028, 12.804], [-7.061, -0.019, 12.785], [-1.768, -0.017, 12.792], [-4.424, 4.554, 12.794], [-9.696, 4.563, 12.795], [-12.346, -0.011, 12.8], [-7.919, 1.517, 13.809], [-2.647, 1.503, 13.836], [-5.275, 6.087, 13.835], [-10.563, -3.061, 13.853], [-13.194, 1.518, 13.868], [-10.572, 3.047, 13.858], [-5.288, 3.032, 13.742], [-7.918, -1.528, 13.751], [-13.214, -1.525, 13.755], [-2.646, 7.603, 13.85], [-5.4, 6.025, 16.051], [-7.921, 4.531, 15.469], [-18.47, 4.507, 15.684], [-10.752, 3.044, 16.113], [-13.205, 10.125, 16.051], [-15.93, 6.16, 16.054], [-10.378, 9.146, 15.612], [-10.404, 6.223, 16.076], [-7.779, 10.675, 15.997], [-13.188, 4.821, 15.622], [-15.606, 2.992, 16.102], [-15.966, -0.076, 15.492], [-7.802, 11.181, 19.03], [-10.038, 8.935, 18.854], [-5.618, 4.334, 18.932], [-12.176, 6.655, 18.919], [-14.302, 4.393, 18.931], [-16.622, 2.041, 18.981], [-5.606, 8.85, 18.91], [-7.863, 6.634, 19.05], [-16.684, 6.602, 19.085], [-9.998, 4.247, 19.063], [-12.302, 11.155, 19.051], [-14.476, 8.826, 19.002], [-6.603, 7.85, 21.8], [-8.803, 5.564, 21.8], [-17.601, 5.564, 21.8], [-11.002, 3.278, 21.8], [-13.202, 10.136, 21.8], [-15.402, 7.85, 21.8], [-9.353, 9.564, 21.8], [-11.552, 7.278, 21.8], [-7.153, 11.85, 21.8], [-13.752, 4.992, 21.8], [-15.952, 2.707, 21.8], [-18.151, 0.421, 21.8], [-7.703, 11.279, 24.734], [-9.903, 8.993, 24.734], [-5.504, 4.421, 24.734], [-12.102, 6.707, 24.734], [-14.302, 4.421, 24.734], [-16.501, 2.135, 24.734], [-6.054, 8.421, 24.734], [-8.253, 6.136, 24.734], [-17.051, 6.136, 24.734], [-10.453, 3.85, 24.734], [-12.652, 10.707, 24.734], [-14.852, 8.421, 24.734]]}, "structure_relaxed_by_DFT": {"cell_angstrom": [[-0.0, 9.143, 0.0], [-13.197, -4.572, 0.0], [0.0, 0.0, 30.234]], "elements": ["Ta", "Ta", "Ta", "Ta", "Ta", "Ta", "Ta", "Ta", "Ta", "Ta", "Ta", "Ta", "Ta", "Ta", "Ta", "N", "N", "N", "N", "N", "Ta", "Ta", "Ta", "Ta", "Ta", "Ta", "Ta", "Ta", "Ta", "Ta", "Ta", "Ta", "Ta", "Ta", "Ta", "N", "N", "N", "N", "N", "N", "N", "N", "N", "N", "Ta", "Ta", "Ta", "Ta", "Ta", "Ta", "Ta", "Ta", "Ta", "Ta", "Ta", "Ta", "Ta", "Ta", "Ta", "N", "N", "N", "N", "N", "Ta", "Ta", "Ta", "Ta", "Ta", "Ta", "Ta", "Ta", "Ta", "Ta", "Ta", "Ta", "Ta", "Ta", "Ta", "N", "N", "N", "N", "N", "N", "N", "N", "N", "N", "Sn", "Sn", "Sn", "Sn", "Sn", "Sn", "Sn", "Sn", "Sn", "Sn", "Sn", "Sn", "Sn", "Sn", "Sn", "Sn", "Sn", "Sn", "Sn", "Sn", "Sn", "Sn", "Sn", "Sn", "Sn", "Sn", "Sn", "Sn", "Sn", "Sn", "Sn", "Sn", "Sn", "Sn", "Sn", "Sn", "Sn", "Sn", "Sn", "Sn", "Sn", "Sn", "Sn", "Sn", "Sn", "Sn", "Sn", "Sn"], "positions_angstrom": [[-8.836, 2.978, 5.5], [-3.557, 2.978, 5.5], [-6.196, -1.594, 5.5], [-11.475, -1.594, 5.5], [-0.917, 7.549, 5.5], [-6.198, 1.595, 5.501], [-0.918, 1.595, 5.501], [-3.558, 6.167, 5.501], [-8.837, -2.977, 5.501], [-11.476, 1.595, 5.501], [-8.715, -0.001, 5.504], [-3.436, -0.001, 5.504], [-6.075, 4.571, 5.504], [-11.354, 4.571, 5.504], [-0.796, 4.571, 5.504], [-5.278, 0.0, 6.625], [-13.197, -4.572, 6.625], [-2.639, 4.572, 6.625], [-7.918, 4.572, 6.625], [-10.557, 0.0, 6.625], [-9.684, 1.514, 7.87], [-4.405, 1.514, 7.87], [-7.045, 6.085, 7.87], [-12.324, -3.058, 7.87], [-1.766, 6.085, 7.87], [-7.045, 3.058, 7.87], [-1.766, 3.058, 7.87], [-4.405, -1.513, 7.87], [-9.684, -1.513, 7.87], [-12.324, 3.058, 7.87], [-7.027, 0.0, 7.868], [-1.748, 0.0, 7.868], [-4.387, 4.572, 7.868], [-9.666, 4.572, 7.868], [-12.306, 0.0, 7.868], [-7.918, 1.524, 9.115], [-2.64, 1.524, 9.115], [-5.279, 6.096, 9.115], [-10.558, -3.048, 9.115], [-0.0, 6.096, 9.115], [-10.558, 3.048, 9.115], [-5.279, 3.048, 9.115], [-7.918, -1.524, 9.115], [0.0, 3.048, 9.115], [-2.64, 7.62, 9.115], [-8.805, 3.04, 10.37], [-3.524, 3.042, 10.367], [-6.166, -1.531, 10.367], [-11.446, -1.531, 10.376], [-0.884, 7.608, 10.371], [-6.165, 1.531, 10.368], [-0.882, 1.526, 10.37], [-3.522, 6.101, 10.368], [-8.805, 6.105, 10.374], [-11.445, 1.53, 10.373], [-8.796, -0.002, 10.374], [-3.512, -0.002, 10.37], [-6.154, 4.573, 10.371], [-11.431, 4.572, 10.375], [-0.872, 4.569, 10.37], [-5.281, -0.002, 11.545], [-13.196, -4.573, 11.553], [-2.641, 4.569, 11.551], [-7.922, 4.572, 11.55], [-10.565, -0.002, 11.559], [-9.675, 1.555, 12.771], [-4.396, 1.548, 12.781], [-7.043, 6.127, 12.788], [-12.317, -3.006, 12.794], [-1.75, 6.119, 12.773], [-7.013, 3.015, 12.77], [-1.743, 3.019, 12.778], [-4.394, 7.589, 12.772], [-9.66, -1.548, 12.796], [-12.31, 3.018, 12.786], [-7.069, -0.017, 12.778], [-1.79, -0.008, 12.765], [-4.445, 4.559, 12.771], [-9.712, 4.579, 12.77], [-12.356, -0.006, 12.799], [-7.924, 1.522, 13.776], [-2.651, 1.508, 13.789], [-5.279, 6.083, 13.796], [-10.581, -3.051, 13.821], [-13.208, 1.535, 13.824], [-10.567, 3.06, 13.825], [-5.281, 3.043, 13.756], [-7.918, -1.516, 13.764], [-13.218, -1.517, 13.763], [-2.646, 7.612, 13.808], [-5.345, 5.96, 16.057], [-7.948, 4.617, 15.449], [-18.475, 4.477, 15.648], [-10.714, 3.069, 16.103], [-13.147, 10.167, 16.08], [-15.939, 6.164, 16.046], [-10.354, 9.163, 15.581], [-10.454, 6.219, 16.091], [-7.762, 10.789, 16.001], [-13.23, 4.784, 15.6], [-15.681, 2.973, 16.103], [-15.912, -0.076, 15.496], [-7.857, 11.092, 19.029], [-10.085, 8.9, 18.76], [-5.68, 4.291, 18.888], [-12.193, 6.609, 18.832], [-14.284, 4.354, 18.852], [-16.611, 1.999, 18.952], [-5.593, 8.836, 18.847], [-7.857, 6.613, 18.985], [-16.696, 6.615, 19.052], [-9.983, 4.186, 19.022], [-12.336, 11.147, 18.997], [-14.492, 8.813, 18.876], [-6.58, 7.871, 21.748], [-8.779, 5.586, 21.748], [-17.578, 5.586, 21.748], [-10.979, 3.3, 21.748], [-13.178, 10.157, 21.748], [-15.378, 7.871, 21.748], [-9.329, 9.586, 21.748], [-11.529, 7.3, 21.748], [-7.13, 11.872, 21.748], [-13.728, 5.014, 21.748], [-15.928, 2.728, 21.748], [-18.128, 0.442, 21.748], [-7.68, 11.3, 24.682], [-9.879, 9.014, 24.682], [-5.48, 4.443, 24.682], [-12.079, 6.728, 24.682], [-14.278, 4.443, 24.682], [-16.478, 2.157, 24.682], [-6.03, 8.443, 24.682], [-8.23, 6.157, 24.682], [-17.028, 6.157, 24.682], [-10.429, 3.871, 24.682], [-12.629, 10.729, 24.682], [-14.828, 8.443, 24.682]]}, "notes_on_the_results": {"warnings": ["The first layer's atoms have moved sideways against one another by 1.1 Å in rms, so that layer has turned or rearranged under the rest of the film, and the results are for that structure. In PET-MAD this placing takes 0.82 J/m² to part, against a median of 0.77 for all 16.", "The first layer has been pulled out of shape. For 1 of its 12 Sn, the nearest atom of the film's other layers is 4.06 Å away, against 3.04 Å as it was laid. Parting the film just behind that layer wasn't calculated.", "Relaxed from where they part, the two sides would give 1.01 J/m². The work to part is less, since a side lies lower when it's relaxed as it was first made."]}, "run_times": ["search of a film's placings with PET-MAD (138 atoms): 190 s on 16 vCPUs (AMD EPYC).", "r²SCAN+rVV10 relaxation of a slab, 6 runs (48 to 138 atoms): 70 to 743 s each on 16 vCPUs (AMD EPYC, Intel Xeon)."]}